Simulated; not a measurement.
{"material": "amorphous Sc₀.₈B₀.₂O₁.₅ on GaN", "family": "amorphous insulators on GaN and silicon carbide", "design": {"channel": "GaN", "host": "Sc", "guest": "B", "share": 0.2, "nitrogen": 0}, "what": "one periodic stack of amorphous Sc₀.₈B₀.₂O₁.₅ and GaN(0001), with two interfaces", "formula": "Ga120Sc37B9H18N120O78", "method": "Quenched from the melt with the learned potential PET-MAD, and partly relaxed in r²SCAN with the channel's inner planes held. The barriers use this stack's line-up, HSE06 edges for the channel, and dielectric-dependent PBE0 edges for the vibrating glass. The channel is two mirrored halves, whose backs are capped with hydrogen and face each other across a gap.", "check_against_measurements": {"summary": "Barriers for holes were compared with 18 photoemission values from three groups, mostly of simple oxides on GaN. A change of insulator within one group's values was 0.63 eV off, against 1.03 eV for predicting no change, but among the metal oxides alone it was hardly better than predicting no change. Barriers for electrons failed the same check (1.6 eV off, no better than no change), and oxynitrides, the interface's own dipole and the other properties are unchecked.", "properties": {"barrier for holes": {"bar": "missed, with an error in a change of 0.63 eV, where 0.5 was allowed and predicting no change gives 1.03", "least_change_taken_as_resolved": "0.65 eV"}}, "failed": {"barrier for electrons": "an error in a change of 1.63 eV, against a bar of 0.50 and 1.60 for predicting no change"}}, "known_limit": "Against 12 measured cases on GaN and SiC, ten of this method's conduction edges were within about 0.8 eV, as often high as low. MgO's was about 3 eV too low, and that of an oxide of Al and Ti 1.5 eV too high. So a change in the barrier for electrons between insulators was no better than predicting none.", "caveats": ["By our own rule, a cell is partly crystallised if its cations' strongest Bragg peak is over half a perfect crystal's. Glassy ones have 0.15 to 0.4 of it, and some lie between.", "The hybrid's gaps of these glasses can miss those of real films by about 2 eV either way. Silica's is 9.9 eV against a measured 8.9 (Afanas'ev and Stesmans, 2000), and MgO's barriers on GaN are 2.3 eV for holes and 0.1 for electrons, against a measured 1.2 and 2.8 (Supardan and colleagues, 2019)."], "quench_ps": 13.8, "partly_crystallised": false, "strongest_bragg_peak_of_the_cations": 0.241, "barriers_ev": {"electrons": 2.05, "holes": 1.226}, "r2scan_gap_at_one_k_point_ev": 2.342, "largest_force_left_ev_angstrom": 0.049, "structure_from_learned_potential": {"lattice_angstrom": [[9.567, 5.524, 0.0], [-9.567, 5.524, 0.0], [0.0, 0.0, 44.534]], "sites_fractional": [["Ga", 0.9957, 0.4965, 0.6295], ["Ga", 0.1669, 0.8331, 0.629], ["Ga", 0.0008, 0.9986, 0.6278], ["Ga", 0.1584, 0.3306, 0.6314], ["Ga", 0.3276, 0.6627, 0.6305], ["Ga", 0.3281, 0.1656, 0.6288], ["Ga", 0.492, 0.4929, 0.6334], ["Ga", 0.6625, 0.8249, 0.6331], ["Ga", 0.5005, 0.9978, 0.6281], ["Ga", 0.6639, 0.3354, 0.6284], ["Ga", 0.8295, 0.668, 0.6286], ["Ga", 0.8273, 0.1603, 0.6283], ["N", 0.1639, 0.6643, 0.6151], ["N", 0.3344, 0.0009, 0.6158], ["N", 0.1634, 0.1687, 0.6147], ["N", 0.327, 0.4956, 0.6168], ["N", 0.4983, 0.829, 0.6164], ["N", 0.4942, 0.3313, 0.6157], ["N", 0.6577, 0.659, 0.6162], ["N", 0.8286, 0.9926, 0.6165], ["N", 0.6645, 0.1671, 0.6151], ["N", 0.8314, 0.5008, 0.6152], ["N", 0.0012, 0.8339, 0.6144], ["N", 0.9923, 0.3284, 0.6154], ["Ga", 0.1667, 0.6663, 0.5716], ["Ga", 0.3334, 0.0002, 0.5715], ["Ga", 0.1664, 0.1678, 0.5713], ["Ga", 0.3329, 0.4992, 0.5726], ["Ga", 0.5, 0.8318, 0.5722], ["Ga", 0.499, 0.334, 0.5719], ["Ga", 0.6646, 0.6652, 0.5724], ["Ga", 0.8321, 0.998, 0.5719], ["Ga", 0.6666, 0.1672, 0.5712], ["Ga", 0.8337, 0.5005, 0.5715], ["Ga", 0.0004, 0.8333, 0.5711], ["Ga", 0.9998, 0.333, 0.5716], ["N", 0.0, 0.5, 0.5573], ["N", 0.1667, 0.8333, 0.5573], ["N", 0.0, 0.0, 0.5573], ["N", 0.1667, 0.3333, 0.5573], ["N", 0.3333, 0.6667, 0.5573], ["N", 0.3333, 0.1667, 0.5573], ["N", 0.5, 0.5, 0.5573], ["N", 0.6667, 0.8333, 0.5573], ["N", 0.5, 0.0, 0.5573], ["N", 0.6667, 0.3333, 0.5573], ["N", 0.8333, 0.6667, 0.5573], ["N", 0.8333, 0.1667, 0.5573], ["Ga", 0.0, 0.5, 0.5134], ["Ga", 0.1667, 0.8333, 0.5134], ["Ga", 0.0, 0.0, 0.5134], ["Ga", 0.1667, 0.3333, 0.5134], ["Ga", 0.3333, 0.6667, 0.5134], ["Ga", 0.3333, 0.1667, 0.5134], ["Ga", 0.5, 0.5, 0.5134], ["Ga", 0.6667, 0.8333, 0.5134], ["Ga", 0.5, 0.0, 0.5134], ["Ga", 0.6667, 0.3333, 0.5134], ["Ga", 0.8333, 0.6667, 0.5134], ["Ga", 0.8333, 0.1667, 0.5134], ["N", 0.1667, 0.6667, 0.499], ["N", 0.3333, 1.0, 0.499], ["N", 0.1667, 0.1667, 0.499], ["N", 0.3333, 0.5, 0.499], ["N", 0.5, 0.8333, 0.499], ["N", 0.5, 0.3333, 0.499], ["N", 0.6667, 0.6667, 0.499], ["N", 0.8333, 1.0, 0.499], ["N", 0.6667, 0.1667, 0.499], ["N", 0.8333, 0.5, 0.499], ["N", 0.0, 0.8333, 0.499], ["N", 1.0, 0.3333, 0.499], ["Ga", 0.1667, 0.6667, 0.4551], ["Ga", 0.3333, 1.0, 0.4551], ["Ga", 0.1667, 0.1667, 0.4551], ["Ga", 0.3333, 0.5, 0.4551], ["Ga", 0.5, 0.8333, 0.4551], ["Ga", 0.5, 0.3333, 0.4551], ["Ga", 0.6667, 0.6667, 0.4551], ["Ga", 0.8333, 1.0, 0.4551], ["Ga", 0.6667, 0.1667, 0.4551], ["Ga", 0.8333, 0.5, 0.4551], ["Ga", 0.0, 0.8333, 0.4551], ["Ga", 1.0, 0.3333, 0.4551], ["N", 0.0, 0.5, 0.4407], ["N", 0.1667, 0.8333, 0.4407], ["N", 0.0, 0.0, 0.4407], ["N", 0.1667, 0.3333, 0.4407], ["N", 0.3333, 0.6667, 0.4407], ["N", 0.3333, 0.1667, 0.4407], ["N", 0.5, 0.5, 0.4407], ["N", 0.6667, 0.8333, 0.4407], ["N", 0.5, 0.0, 0.4407], ["N", 0.6667, 0.3333, 0.4407], ["N", 0.8333, 0.6667, 0.4407], ["N", 0.8333, 0.1667, 0.4407], ["Ga", 0.0, 0.5, 0.3968], ["Ga", 0.1667, 0.8333, 0.3968], ["Ga", 0.0, 0.0, 0.3968], ["Ga", 0.1667, 0.3333, 0.3968], ["Ga", 0.3333, 0.6667, 0.3968], ["Ga", 0.3333, 0.1667, 0.3968], ["Ga", 0.5, 0.5, 0.3968], ["Ga", 0.6667, 0.8333, 0.3968], ["Ga", 0.5, 0.0, 0.3968], ["Ga", 0.6667, 0.3333, 0.3968], ["Ga", 0.8333, 0.6667, 0.3968], ["Ga", 0.8333, 0.1667, 0.3968], ["N", 0.1667, 0.6667, 0.3824], ["N", 0.3333, 1.0, 0.3824], ["N", 0.1667, 0.1667, 0.3824], ["N", 0.3333, 0.5, 0.3824], ["N", 0.5, 0.8333, 0.3824], ["N", 0.5, 0.3333, 0.3824], ["N", 0.6667, 0.6667, 0.3824], ["N", 0.8333, 1.0, 0.3824], ["N", 0.6667, 0.1667, 0.3824], ["N", 0.8333, 0.5, 0.3824], ["N", 0.0, 0.8333, 0.3824], ["N", 1.0, 0.3333, 0.3824], ["H", 0.3333, 1.0, 0.3595], ["H", 0.1667, 0.1667, 0.3595], ["H", 0.3333, 0.5, 0.3595], ["H", 0.5, 0.8333, 0.3595], ["H", 0.6667, 0.6667, 0.3595], ["H", 0.6667, 0.1667, 0.3595], ["H", 0.8333, 0.5, 0.3595], ["H", 0.0, 0.8333, 0.3595], ["H", 1.0, 0.3333, 0.3595], ["Ga", 0.0135, 0.5018, 0.0011], ["Ga", 0.1755, 0.8357, 0.0012], ["Ga", 0.0014, 0.9957, 0.9982], ["Ga", 0.166, 0.3251, 0.9992], ["Ga", 0.3389, 0.6685, 0.0031], ["Ga", 0.3362, 0.164, 0.9988], ["Ga", 0.5001, 0.4985, 0.998], ["Ga", 0.6737, 0.8357, 0.0001], ["Ga", 0.5051, 0.0012, 0.9995], ["Ga", 0.6704, 0.3301, 0.0001], ["Ga", 0.8363, 0.6622, 0.0014], ["Ga", 0.8362, 0.1675, 0.9995], ["N", 0.1724, 0.669, 0.0159], ["N", 0.3405, 0.0019, 0.0149], ["N", 0.168, 0.1607, 0.014], ["N", 0.3334, 0.4954, 0.0135], ["N", 0.506, 0.8351, 0.0147], ["N", 0.5026, 0.3333, 0.0134], ["N", 0.668, 0.6646, 0.0137], ["N", 0.8399, 0.0027, 0.014], ["N", 0.6697, 0.1652, 0.0147], ["N", 0.8409, 0.4963, 0.014], ["N", 0.003, 0.8312, 0.0141], ["N", 0.0039, 0.3316, 0.0147], ["Ga", 0.1669, 0.6671, 0.0592], ["Ga", 0.3347, 0.0009, 0.0583], ["Ga", 0.1667, 0.1654, 0.0578], ["Ga", 0.3333, 0.4983, 0.0579], ["Ga", 0.5013, 0.8345, 0.0585], ["Ga", 0.4999, 0.3332, 0.0576], ["Ga", 0.6662, 0.6661, 0.0579], ["Ga", 0.8349, 0.0009, 0.0579], ["Ga", 0.6671, 0.1663, 0.0583], ["Ga", 0.8343, 0.4991, 0.0582], ["Ga", 0.0006, 0.8338, 0.0581], ["Ga", 0.0005, 0.3327, 0.0583], ["N", 0.0, 0.5, 0.0727], ["N", 0.1667, 0.8333, 0.0727], ["N", 0.0, 0.0, 0.0727], ["N", 0.1667, 0.3333, 0.0727], ["N", 0.3333, 0.6667, 0.0727], ["N", 0.3333, 0.1667, 0.0727], ["N", 0.5, 0.5, 0.0727], ["N", 0.6667, 0.8333, 0.0727], ["N", 0.5, 0.0, 0.0727], ["N", 0.6667, 0.3333, 0.0727], ["N", 0.8333, 0.6667, 0.0727], ["N", 0.8333, 0.1667, 0.0727], ["Ga", 0.0, 0.5, 0.1166], ["Ga", 0.1667, 0.8333, 0.1166], ["Ga", 0.0, 0.0, 0.1166], ["Ga", 0.1667, 0.3333, 0.1166], ["Ga", 0.3333, 0.6667, 0.1166], ["Ga", 0.3333, 0.1667, 0.1166], ["Ga", 0.5, 0.5, 0.1166], ["Ga", 0.6667, 0.8333, 0.1166], ["Ga", 0.5, 0.0, 0.1166], ["Ga", 0.6667, 0.3333, 0.1166], ["Ga", 0.8333, 0.6667, 0.1166], ["Ga", 0.8333, 0.1667, 0.1166], ["N", 0.1667, 0.6667, 0.131], ["N", 0.3333, 1.0, 0.131], ["N", 0.1667, 0.1667, 0.131], ["N", 0.3333, 0.5, 0.131], ["N", 0.5, 0.8333, 0.131], ["N", 0.5, 0.3333, 0.131], ["N", 0.6667, 0.6667, 0.131], ["N", 0.8333, 1.0, 0.131], ["N", 0.6667, 0.1667, 0.131], ["N", 0.8333, 0.5, 0.131], ["N", 0.0, 0.8333, 0.131], ["N", 1.0, 0.3333, 0.131], ["Ga", 0.1667, 0.6667, 0.175], ["Ga", 0.3333, 1.0, 0.175], ["Ga", 0.1667, 0.1667, 0.175], ["Ga", 0.3333, 0.5, 0.175], ["Ga", 0.5, 0.8333, 0.175], ["Ga", 0.5, 0.3333, 0.175], ["Ga", 0.6667, 0.6667, 0.175], ["Ga", 0.8333, 1.0, 0.175], ["Ga", 0.6667, 0.1667, 0.175], ["Ga", 0.8333, 0.5, 0.175], ["Ga", 0.0, 0.8333, 0.175], ["Ga", 1.0, 0.3333, 0.175], ["N", 0.0, 0.5, 0.1893], ["N", 0.1667, 0.8333, 0.1893], ["N", 0.0, 0.0, 0.1893], ["N", 0.1667, 0.3333, 0.1893], ["N", 0.3333, 0.6667, 0.1893], ["N", 0.3333, 0.1667, 0.1893], ["N", 0.5, 0.5, 0.1893], ["N", 0.6667, 0.8333, 0.1893], ["N", 0.5, 0.0, 0.1893], ["N", 0.6667, 0.3333, 0.1893], ["N", 0.8333, 0.6667, 0.1893], ["N", 0.8333, 0.1667, 0.1893], ["Ga", 0.0, 0.5, 0.2333], ["Ga", 0.1667, 0.8333, 0.2333], ["Ga", 0.0, 0.0, 0.2333], ["Ga", 0.1667, 0.3333, 0.2333], ["Ga", 0.3333, 0.6667, 0.2333], ["Ga", 0.3333, 0.1667, 0.2333], ["Ga", 0.5, 0.5, 0.2333], ["Ga", 0.6667, 0.8333, 0.2333], ["Ga", 0.5, 0.0, 0.2333], ["Ga", 0.6667, 0.3333, 0.2333], ["Ga", 0.8333, 0.6667, 0.2333], ["Ga", 0.8333, 0.1667, 0.2333], ["N", 0.1667, 0.6667, 0.2476], ["N", 0.3333, 1.0, 0.2476], ["N", 0.1667, 0.1667, 0.2476], ["N", 0.3333, 0.5, 0.2476], ["N", 0.5, 0.8333, 0.2476], ["N", 0.5, 0.3333, 0.2476], ["N", 0.6667, 0.6667, 0.2476], ["N", 0.8333, 1.0, 0.2476], ["N", 0.6667, 0.1667, 0.2476], ["N", 0.8333, 0.5, 0.2476], ["N", 0.0, 0.8333, 0.2476], ["N", 1.0, 0.3333, 0.2476], ["H", 0.3333, 1.0, 0.2706], ["H", 0.1667, 0.1667, 0.2706], ["H", 0.3333, 0.5, 0.2706], ["H", 0.5, 0.8333, 0.2706], ["H", 0.6667, 0.6667, 0.2706], ["H", 0.6667, 0.1667, 0.2706], ["H", 0.8333, 0.5, 0.2706], ["H", 0.0, 0.8333, 0.2706], ["H", 1.0, 0.3333, 0.2706], ["O", 0.1967, 0.7726, 0.8523], ["O", 0.1406, 0.2866, 0.9584], ["O", 0.2918, 0.1599, 0.6703], ["O", 0.3975, 0.5541, 0.867], ["Sc", 0.1436, 0.0876, 0.7562], ["O", 0.0521, 0.9073, 0.8364], ["Sc", 0.1484, 0.4901, 0.6986], ["Sc", 0.0023, 0.6725, 0.6881], ["O", 0.8727, 0.6345, 0.86], ["O", 0.5725, 0.3075, 0.8384], ["O", 0.2349, 0.0791, 0.7958], ["O", 0.6516, 0.3551, 0.6687], ["O", 0.8518, 0.3338, 0.9055], ["O", 0.6767, 0.6707, 0.8328], ["Sc", 0.4389, 0.268, 0.8772], ["O", 0.9905, 0.9671, 0.9558], ["Sc", 0.4862, 0.6528, 0.6988], ["Sc", 0.6706, 0.6339, 0.7717], ["O", 0.8609, 0.8125, 0.7801], ["O", 0.7771, 0.5417, 0.7876], ["O", 0.9875, 0.1393, 0.9102], ["O", 0.9868, 0.3171, 0.7262], ["O", 0.9091, 0.697, 0.7246], ["Sc", 0.7435, 0.3587, 0.8035], ["Sc", 0.3422, 0.9953, 0.9309], ["O", 0.2148, 0.4201, 0.8161], ["O", 0.683, 0.8623, 0.9596], ["Sc", 0.6687, 0.49, 0.9395], ["B", 0.9561, 0.3583, 0.754], ["Sc", 0.4703, 0.8287, 0.7661], ["O", 0.2985, 0.3077, 0.9008], ["O", 0.6143, 0.7881, 0.7887], ["O", 0.1707, 0.9144, 0.7472], ["Sc", 0.3338, 0.8354, 0.6978], ["O", 0.8832, 0.9847, 0.726], ["O", 0.4979, 0.1671, 0.9061], ["Sc", 0.3705, 0.335, 0.7099], ["O", 0.8375, 0.9709, 0.8758], ["O", 0.458, 0.4772, 0.6744], ["B", 0.3072, 0.9478, 0.7526], ["Sc", 0.2752, 0.4547, 0.7708], ["O", 0.8362, 0.1975, 0.9585], ["O", 0.3368, 0.6507, 0.7904], ["O", 0.7752, 0.9849, 0.8182], ["O", 0.3418, 0.6708, 0.9608], ["O", 0.0699, 0.456, 0.7701], ["O", 0.1876, 0.8391, 0.9602], ["O", 0.3461, 0.9125, 0.779], ["B", 0.9532, 0.0985, 0.8804], ["O", 0.8213, 0.3108, 0.7631], ["O", 0.507, 0.499, 0.9558], ["O", 0.0726, 0.7112, 0.799], ["O", 0.7869, 0.1222, 0.671], ["Sc", 0.9269, 0.4827, 0.8731], ["O", 0.2975, 0.2528, 0.8409], ["B", 0.6524, 0.8667, 0.8156], ["O", 0.4109, 0.0636, 0.8418], ["Sc", 0.6094, 0.1588, 0.7486], ["Sc", 0.4289, 0.5204, 0.9127], ["O", 0.5898, 0.4742, 0.8967], ["O", 0.8573, 0.7052, 0.6685], ["Sc", 0.0521, 0.8136, 0.8761], ["Sc", 0.2157, 0.3735, 0.8596], ["O", 0.6621, 0.1539, 0.8385], ["O", 0.5127, 0.0095, 0.9574], ["O", 0.1453, 0.6684, 0.7198], ["Sc", 0.9619, 0.1556, 0.6995], ["O", 0.4745, 0.4918, 0.7906], ["Sc", 0.8191, 0.9744, 0.7714], ["O", 0.3078, 0.2836, 0.7577], ["O", 0.003, 0.5055, 0.6708], ["O", 0.2294, 0.5251, 0.9199], ["O", 0.6689, 0.0134, 0.9078], ["O", 0.6673, 0.3306, 0.9585], ["O", 0.5941, 0.7273, 0.9077], ["O", 0.054, 0.6618, 0.9036], ["O", 0.8387, 0.6444, 0.9599], ["O", 0.1148, 0.4947, 0.8633], ["O", 0.1804, 0.8336, 0.6704], ["Sc", 0.4112, 0.277, 0.7999], ["O", 0.4441, 0.7796, 0.724], ["Sc", 0.2388, 0.9096, 0.8184], ["Sc", 0.9977, 0.319, 0.9336], ["O", 0.5484, 0.8309, 0.837], ["Sc", 0.1161, 0.5454, 0.8153], ["B", 0.6147, 0.2923, 0.6952], ["O", 0.1146, 0.3198, 0.6722], ["Sc", 0.677, 0.0051, 0.8616], ["O", 0.6659, 0.1968, 0.7026], ["B", 0.2189, 0.5723, 0.9479], ["Sc", 0.2339, 0.6791, 0.8866], ["Sc", 0.1715, 0.1505, 0.9327], ["B", 0.1617, 0.1056, 0.6823], ["O", 0.6542, 0.0141, 0.7604], ["O", 0.4033, 0.0025, 0.73], ["O", 0.3215, 0.6616, 0.6726], ["Sc", 0.7081, 0.669, 0.8764], ["O", 0.3103, 0.483, 0.723], ["O", 0.9146, 0.4403, 0.8281], ["Sc", 0.8149, 0.9215, 0.9243], ["O", 0.3155, 0.1408, 0.9578], ["O", 0.1613, 0.1547, 0.7109], ["Sc", 0.5222, 0.8463, 0.9328], ["Sc", 0.8046, 0.7899, 0.7043], ["B", 0.5456, 0.1667, 0.8392], ["Sc", 0.0388, 0.7015, 0.7548], ["O", 0.8761, 0.7883, 0.9057], ["O", 0.5395, 0.3056, 0.7173], ["Sc", 0.0127, 0.7948, 0.9392], ["O", 0.5302, 0.0045, 0.6705], ["O", 0.6582, 0.7961, 0.6741], ["Sc", 0.6725, 0.1842, 0.9293], ["O", 0.3702, 0.8451, 0.9089], ["O", 0.5534, 0.2352, 0.7819], ["O", 0.6346, 0.6658, 0.729], ["O", 0.0285, 0.1815, 0.8574], ["O", 0.1637, 0.9705, 0.9083], ["B", 0.6599, 0.1028, 0.681], ["Sc", 0.8865, 0.7088, 0.8163], ["Sc", 0.0956, 0.1001, 0.8231], ["O", 0.0182, 0.1181, 0.7828], ["O", 0.0301, 0.0266, 0.6699], ["O", 0.0861, 0.5083, 0.9606], ["Sc", 0.4616, 0.6148, 0.8238]]}, "structure_after_r2scan": {"lattice_angstrom": [[9.567, 5.524, 0.0], [-9.567, 5.524, 0.0], [0.0, 0.0, 44.534]], "sites_fractional": [["Ga", 0.996, 0.4976, 0.6299], ["Ga", 0.1673, 0.8336, 0.6291], ["Ga", 0.0008, 0.9991, 0.6281], ["Ga", 0.1585, 0.3315, 0.6317], ["Ga", 0.328, 0.6632, 0.6308], ["Ga", 0.3281, 0.1662, 0.6292], ["Ga", 0.4921, 0.4935, 0.6337], ["Ga", 0.6627, 0.8251, 0.6333], ["Ga", 0.5004, 0.9978, 0.6282], ["Ga", 0.6637, 0.3358, 0.6287], ["Ga", 0.8302, 0.6688, 0.6291], ["Ga", 0.8275, 0.1608, 0.6285], ["N", 0.1643, 0.6649, 0.6152], ["N", 0.3348, 0.0018, 0.6158], ["N", 0.1637, 0.1693, 0.6149], ["N", 0.3273, 0.4962, 0.6169], ["N", 0.4986, 0.8294, 0.6165], ["N", 0.4943, 0.3318, 0.6159], ["N", 0.6584, 0.6594, 0.6164], ["N", 0.8289, 0.9934, 0.6166], ["N", 0.6647, 0.1674, 0.6152], ["N", 0.8314, 0.5012, 0.6155], ["N", 0.0016, 0.8346, 0.6145], ["N", 0.9924, 0.3291, 0.6157], ["Ga", 0.1668, 0.6663, 0.5718], ["Ga", 0.3335, 0.0005, 0.5716], ["Ga", 0.1665, 0.1679, 0.5715], ["Ga", 0.3328, 0.4993, 0.5728], ["Ga", 0.5, 0.8318, 0.5723], ["Ga", 0.4989, 0.3341, 0.5721], ["Ga", 0.6647, 0.6652, 0.5726], ["Ga", 0.8321, 0.9981, 0.5721], ["Ga", 0.6666, 0.1673, 0.5713], ["Ga", 0.8337, 0.5007, 0.5718], ["Ga", 0.0004, 0.8334, 0.5713], ["Ga", 0.9998, 0.3332, 0.5718], ["N", 0.0, 0.5, 0.5573], ["N", 0.1667, 0.8333, 0.5573], ["N", 0.0, 0.0, 0.5573], ["N", 0.1667, 0.3333, 0.5573], ["N", 0.3333, 0.6667, 0.5573], ["N", 0.3333, 0.1667, 0.5573], ["N", 0.5, 0.5, 0.5573], ["N", 0.6667, 0.8333, 0.5573], ["N", 0.5, 0.0, 0.5573], ["N", 0.6667, 0.3333, 0.5573], ["N", 0.8333, 0.6667, 0.5573], ["N", 0.8333, 0.1667, 0.5573], ["Ga", 0.0, 0.5, 0.5134], ["Ga", 0.1667, 0.8333, 0.5134], ["Ga", 0.0, 0.0, 0.5134], ["Ga", 0.1667, 0.3333, 0.5134], ["Ga", 0.3333, 0.6667, 0.5134], ["Ga", 0.3333, 0.1667, 0.5134], ["Ga", 0.5, 0.5, 0.5134], ["Ga", 0.6667, 0.8333, 0.5134], ["Ga", 0.5, 0.0, 0.5134], ["Ga", 0.6667, 0.3333, 0.5134], ["Ga", 0.8333, 0.6667, 0.5134], ["Ga", 0.8333, 0.1667, 0.5134], ["N", 0.1667, 0.6667, 0.499], ["N", 0.3333, 1.0, 0.499], ["N", 0.1667, 0.1667, 0.499], ["N", 0.3333, 0.5, 0.499], ["N", 0.5, 0.8333, 0.499], ["N", 0.5, 0.3333, 0.499], ["N", 0.6667, 0.6667, 0.499], ["N", 0.8333, 1.0, 0.499], ["N", 0.6667, 0.1667, 0.499], ["N", 0.8333, 0.5, 0.499], ["N", 0.0, 0.8333, 0.499], ["N", 1.0, 0.3333, 0.499], ["Ga", 0.1667, 0.6667, 0.4551], ["Ga", 0.3333, 1.0, 0.4551], ["Ga", 0.1667, 0.1667, 0.4551], ["Ga", 0.3333, 0.5, 0.4551], ["Ga", 0.5, 0.8333, 0.4551], ["Ga", 0.5, 0.3333, 0.4551], ["Ga", 0.6667, 0.6667, 0.4551], ["Ga", 0.8333, 1.0, 0.4551], ["Ga", 0.6667, 0.1667, 0.4551], ["Ga", 0.8333, 0.5, 0.4551], ["Ga", 0.0, 0.8333, 0.4551], ["Ga", 1.0, 0.3333, 0.4551], ["N", 0.0, 0.5, 0.4407], ["N", 0.1667, 0.8333, 0.4407], ["N", 0.0, 0.0, 0.4407], ["N", 0.1667, 0.3333, 0.4407], ["N", 0.3333, 0.6667, 0.4407], ["N", 0.3333, 0.1667, 0.4407], ["N", 0.5, 0.5, 0.4407], ["N", 0.6667, 0.8333, 0.4407], ["N", 0.5, 0.0, 0.4407], ["N", 0.6667, 0.3333, 0.4407], ["N", 0.8333, 0.6667, 0.4407], ["N", 0.8333, 0.1667, 0.4407], ["Ga", 0.0, 0.5, 0.3968], ["Ga", 0.1667, 0.8333, 0.3968], ["Ga", 0.0, 0.0, 0.3968], ["Ga", 0.1667, 0.3333, 0.3968], ["Ga", 0.3333, 0.6667, 0.3968], ["Ga", 0.3333, 0.1667, 0.3968], ["Ga", 0.5, 0.5, 0.3968], ["Ga", 0.6667, 0.8333, 0.3968], ["Ga", 0.5, 0.0, 0.3968], ["Ga", 0.6667, 0.3333, 0.3968], ["Ga", 0.8333, 0.6667, 0.3968], ["Ga", 0.8333, 0.1667, 0.3968], ["N", 0.1667, 0.6667, 0.3824], ["N", 0.3333, 1.0, 0.3824], ["N", 0.1667, 0.1667, 0.3824], ["N", 0.3333, 0.5, 0.3824], ["N", 0.5, 0.8333, 0.3824], ["N", 0.5, 0.3333, 0.3824], ["N", 0.6667, 0.6667, 0.3824], ["N", 0.8333, 1.0, 0.3824], ["N", 0.6667, 0.1667, 0.3824], ["N", 0.8333, 0.5, 0.3824], ["N", 0.0, 0.8333, 0.3824], ["N", 1.0, 0.3333, 0.3824], ["H", 0.3333, 1.0, 0.3595], ["H", 0.1667, 0.1667, 0.3595], ["H", 0.3333, 0.5, 0.3595], ["H", 0.5, 0.8333, 0.3595], ["H", 0.6667, 0.6667, 0.3595], ["H", 0.6667, 0.1667, 0.3595], ["H", 0.8333, 0.5, 0.3595], ["H", 0.0, 0.8333, 0.3595], ["H", 1.0, 0.3333, 0.3595], ["Ga", 0.0129, 0.505, 0.001], ["Ga", 0.1747, 0.8389, 0.0011], ["Ga", 0.0003, 0.9988, 0.9984], ["Ga", 0.1655, 0.3285, 0.9993], ["Ga", 0.3381, 0.6706, 0.0025], ["Ga", 0.3354, 0.1674, 0.9991], ["Ga", 0.4998, 0.5017, 0.998], ["Ga", 0.6729, 0.8391, 0.0], ["Ga", 0.5045, 0.0049, 0.9993], ["Ga", 0.6699, 0.3337, 0.0], ["Ga", 0.8358, 0.6651, 0.0016], ["Ga", 0.8355, 0.1712, 0.9993], ["N", 0.1726, 0.672, 0.0157], ["N", 0.3401, 0.005, 0.0149], ["N", 0.1672, 0.1639, 0.0141], ["N", 0.3334, 0.4986, 0.0135], ["N", 0.5048, 0.8378, 0.0144], ["N", 0.5025, 0.3366, 0.0135], ["N", 0.6678, 0.6679, 0.0137], ["N", 0.8391, 0.0061, 0.014], ["N", 0.6693, 0.1686, 0.0146], ["N", 0.8407, 0.4992, 0.0141], ["N", 0.0027, 0.8342, 0.0143], ["N", 0.0034, 0.3349, 0.0146], ["Ga", 0.167, 0.6674, 0.059], ["Ga", 0.3348, 0.0013, 0.0582], ["Ga", 0.1665, 0.1659, 0.0578], ["Ga", 0.3333, 0.4988, 0.0579], ["Ga", 0.5011, 0.8349, 0.0582], ["Ga", 0.4999, 0.3337, 0.0575], ["Ga", 0.6661, 0.6666, 0.0579], ["Ga", 0.8348, 0.0014, 0.0578], ["Ga", 0.667, 0.1667, 0.0581], ["Ga", 0.8343, 0.4994, 0.0582], ["Ga", 0.0005, 0.8342, 0.0581], ["Ga", 0.0003, 0.3331, 0.0582], ["N", 0.0, 0.5, 0.0727], ["N", 0.1667, 0.8333, 0.0727], ["N", 0.0, 0.0, 0.0727], ["N", 0.1667, 0.3333, 0.0727], ["N", 0.3333, 0.6667, 0.0727], ["N", 0.3333, 0.1667, 0.0727], ["N", 0.5, 0.5, 0.0727], ["N", 0.6667, 0.8333, 0.0727], ["N", 0.5, 0.0, 0.0727], ["N", 0.6667, 0.3333, 0.0727], ["N", 0.8333, 0.6667, 0.0727], ["N", 0.8333, 0.1667, 0.0727], ["Ga", 0.0, 0.5, 0.1166], ["Ga", 0.1667, 0.8333, 0.1166], ["Ga", 0.0, 0.0, 0.1166], ["Ga", 0.1667, 0.3333, 0.1166], ["Ga", 0.3333, 0.6667, 0.1166], ["Ga", 0.3333, 0.1667, 0.1166], ["Ga", 0.5, 0.5, 0.1166], ["Ga", 0.6667, 0.8333, 0.1166], ["Ga", 0.5, 0.0, 0.1166], ["Ga", 0.6667, 0.3333, 0.1166], ["Ga", 0.8333, 0.6667, 0.1166], ["Ga", 0.8333, 0.1667, 0.1166], ["N", 0.1667, 0.6667, 0.131], ["N", 0.3333, 1.0, 0.131], ["N", 0.1667, 0.1667, 0.131], ["N", 0.3333, 0.5, 0.131], ["N", 0.5, 0.8333, 0.131], ["N", 0.5, 0.3333, 0.131], ["N", 0.6667, 0.6667, 0.131], ["N", 0.8333, 1.0, 0.131], ["N", 0.6667, 0.1667, 0.131], ["N", 0.8333, 0.5, 0.131], ["N", 0.0, 0.8333, 0.131], ["N", 1.0, 0.3333, 0.131], ["Ga", 0.1667, 0.6667, 0.175], ["Ga", 0.3333, 1.0, 0.175], ["Ga", 0.1667, 0.1667, 0.175], ["Ga", 0.3333, 0.5, 0.175], ["Ga", 0.5, 0.8333, 0.175], ["Ga", 0.5, 0.3333, 0.175], ["Ga", 0.6667, 0.6667, 0.175], ["Ga", 0.8333, 1.0, 0.175], ["Ga", 0.6667, 0.1667, 0.175], ["Ga", 0.8333, 0.5, 0.175], ["Ga", 0.0, 0.8333, 0.175], ["Ga", 1.0, 0.3333, 0.175], ["N", 0.0, 0.5, 0.1893], ["N", 0.1667, 0.8333, 0.1893], ["N", 0.0, 0.0, 0.1893], ["N", 0.1667, 0.3333, 0.1893], ["N", 0.3333, 0.6667, 0.1893], ["N", 0.3333, 0.1667, 0.1893], ["N", 0.5, 0.5, 0.1893], ["N", 0.6667, 0.8333, 0.1893], ["N", 0.5, 0.0, 0.1893], ["N", 0.6667, 0.3333, 0.1893], ["N", 0.8333, 0.6667, 0.1893], ["N", 0.8333, 0.1667, 0.1893], ["Ga", 0.0, 0.5, 0.2333], ["Ga", 0.1667, 0.8333, 0.2333], ["Ga", 0.0, 0.0, 0.2333], ["Ga", 0.1667, 0.3333, 0.2333], ["Ga", 0.3333, 0.6667, 0.2333], ["Ga", 0.3333, 0.1667, 0.2333], ["Ga", 0.5, 0.5, 0.2333], ["Ga", 0.6667, 0.8333, 0.2333], ["Ga", 0.5, 0.0, 0.2333], ["Ga", 0.6667, 0.3333, 0.2333], ["Ga", 0.8333, 0.6667, 0.2333], ["Ga", 0.8333, 0.1667, 0.2333], ["N", 0.1667, 0.6667, 0.2476], ["N", 0.3333, 1.0, 0.2476], ["N", 0.1667, 0.1667, 0.2476], ["N", 0.3333, 0.5, 0.2476], ["N", 0.5, 0.8333, 0.2476], ["N", 0.5, 0.3333, 0.2476], ["N", 0.6667, 0.6667, 0.2476], ["N", 0.8333, 1.0, 0.2476], ["N", 0.6667, 0.1667, 0.2476], ["N", 0.8333, 0.5, 0.2476], ["N", 0.0, 0.8333, 0.2476], ["N", 1.0, 0.3333, 0.2476], ["H", 0.3333, 1.0, 0.2706], ["H", 0.1667, 0.1667, 0.2706], ["H", 0.3333, 0.5, 0.2706], ["H", 0.5, 0.8333, 0.2706], ["H", 0.6667, 0.6667, 0.2706], ["H", 0.6667, 0.1667, 0.2706], ["H", 0.8333, 0.5, 0.2706], ["H", 0.0, 0.8333, 0.2706], ["H", 1.0, 0.3333, 0.2706], ["O", 0.1999, 0.8112, 0.856], ["O", 0.1409, 0.297, 0.9585], ["O", 0.291, 0.1628, 0.6706], ["O", 0.399, 0.5546, 0.8652], ["Sc", 0.1407, 0.0866, 0.7559], ["O", 0.0417, 0.9217, 0.8361], ["Sc", 0.1506, 0.4955, 0.6989], ["Sc", 0.0051, 0.677, 0.6889], ["O", 0.8716, 0.6463, 0.8599], ["O", 0.5775, 0.3246, 0.8386], ["O", 0.2257, 0.086, 0.7963], ["O", 0.6499, 0.3527, 0.6689], ["O", 0.8531, 0.3448, 0.9051], ["O", 0.6792, 0.6824, 0.8327], ["Sc", 0.4363, 0.2795, 0.877], ["O", 0.9876, 0.9737, 0.9563], ["Sc", 0.4869, 0.6555, 0.6991], ["Sc", 0.6707, 0.6389, 0.7717], ["O", 0.853, 0.8192, 0.7797], ["O", 0.7845, 0.5537, 0.7869], ["O", 0.9853, 0.1464, 0.9111], ["O", 0.9865, 0.3248, 0.7271], ["O", 0.9094, 0.6964, 0.7257], ["Sc", 0.7414, 0.3672, 0.8025], ["Sc", 0.3407, 0.0052, 0.9311], ["O", 0.1763, 0.394, 0.8123], ["O", 0.6803, 0.8694, 0.9597], ["Sc", 0.668, 0.4974, 0.9392], ["B", 0.9431, 0.3699, 0.7523], ["Sc", 0.4624, 0.8286, 0.7669], ["O", 0.2951, 0.3161, 0.9009], ["O", 0.6107, 0.7953, 0.7894], ["O", 0.1619, 0.9092, 0.7492], ["Sc", 0.3338, 0.8376, 0.6981], ["O", 0.8773, 0.9867, 0.725], ["O", 0.4957, 0.1784, 0.9061], ["Sc", 0.3689, 0.3358, 0.7099], ["O", 0.8379, 0.9782, 0.8765], ["O", 0.4575, 0.4782, 0.6747], ["B", 0.2983, 0.9442, 0.7536], ["Sc", 0.2826, 0.4547, 0.7713], ["O", 0.8349, 0.2046, 0.9585], ["O", 0.3308, 0.6454, 0.7918], ["O", 0.7768, 0.9966, 0.8179], ["O", 0.3395, 0.6733, 0.9603], ["O", 0.0434, 0.4889, 0.767], ["O", 0.1856, 0.8465, 0.9603], ["O", 0.342, 0.9145, 0.7802], ["B", 0.9519, 0.1066, 0.8812], ["O", 0.8078, 0.3082, 0.7619], ["O", 0.5069, 0.506, 0.9558], ["O", 0.0721, 0.7202, 0.8011], ["O", 0.7871, 0.1244, 0.6711], ["Sc", 0.9243, 0.4943, 0.8723], ["O", 0.2934, 0.2648, 0.8408], ["B", 0.6533, 0.8793, 0.8156], ["O", 0.4068, 0.0876, 0.8402], ["Sc", 0.5982, 0.1583, 0.7488], ["Sc", 0.424, 0.527, 0.9128], ["O", 0.5867, 0.4832, 0.8968], ["O", 0.8592, 0.7073, 0.6689], ["Sc", 0.0467, 0.833, 0.8763], ["Sc", 0.2117, 0.3839, 0.8578], ["O", 0.6553, 0.1601, 0.8396], ["O", 0.5116, 0.0183, 0.9574], ["O", 0.1497, 0.6744, 0.7193], ["Sc", 0.9611, 0.1603, 0.7001], ["O", 0.4714, 0.4958, 0.7914], ["Sc", 0.8125, 0.9799, 0.77], ["O", 0.3093, 0.2849, 0.7577], ["O", 0.0049, 0.5098, 0.671], ["O", 0.2228, 0.5341, 0.9186], ["O", 0.6684, 0.0221, 0.9078], ["O", 0.667, 0.3385, 0.9585], ["O", 0.5853, 0.7324, 0.9072], ["O", 0.047, 0.674, 0.9038], ["O", 0.8377, 0.6488, 0.9603], ["O", 0.1228, 0.521, 0.8603], ["O", 0.1821, 0.8366, 0.6703], ["Sc", 0.4066, 0.2764, 0.8011], ["O", 0.4419, 0.7791, 0.7246], ["Sc", 0.2312, 0.9212, 0.8187], ["Sc", 0.996, 0.3273, 0.9335], ["O", 0.5509, 0.8436, 0.8374], ["Sc", 0.1055, 0.5409, 0.8132], ["B", 0.6131, 0.2904, 0.6955], ["O", 0.1155, 0.3224, 0.6726], ["Sc", 0.6807, 0.0172, 0.8616], ["O", 0.663, 0.1943, 0.703], ["B", 0.2149, 0.5787, 0.9471], ["Sc", 0.2266, 0.6975, 0.8868], ["Sc", 0.171, 0.1598, 0.9329], ["B", 0.1601, 0.1085, 0.6824], ["O", 0.6442, 0.0139, 0.7605], ["O", 0.3939, 0.9993, 0.7308], ["O", 0.3227, 0.663, 0.6728], ["Sc", 0.7048, 0.6776, 0.8769], ["O", 0.3095, 0.4838, 0.7235], ["O", 0.9065, 0.4394, 0.8285], ["Sc", 0.8165, 0.9332, 0.9254], ["O", 0.3143, 0.1491, 0.9582], ["O", 0.1588, 0.1564, 0.7111], ["Sc", 0.5206, 0.8542, 0.9326], ["Sc", 0.8051, 0.7899, 0.7046], ["B", 0.5448, 0.182, 0.8392], ["Sc", 0.0315, 0.6852, 0.7564], ["O", 0.8684, 0.7935, 0.9069], ["O", 0.538, 0.3045, 0.7176], ["Sc", 0.0099, 0.7985, 0.9391], ["O", 0.5298, 0.0042, 0.6706], ["O", 0.6579, 0.7969, 0.6742], ["Sc", 0.671, 0.1931, 0.9288], ["O", 0.368, 0.855, 0.9098], ["O", 0.5492, 0.2382, 0.7827], ["O", 0.634, 0.6672, 0.7292], ["O", 0.0249, 0.1927, 0.8586], ["O", 0.1593, 0.9812, 0.9094], ["B", 0.659, 0.1026, 0.6811], ["Sc", 0.8868, 0.7239, 0.8165], ["Sc", 0.0858, 0.1166, 0.8216], ["O", 0.0122, 0.1218, 0.7802], ["O", 0.0291, 0.0292, 0.67], ["O", 0.0828, 0.5159, 0.9602], ["Sc", 0.473, 0.6294, 0.8242]]}, "definitions": "The barrier for holes is the channel's valence edge less the insulator's, and that for electrons is the insulator's conduction edge less the channel's. By our own rule, the glass's valence edge passes over one filled level for every 20 anions, which in oxides usually puts it 0.2 to 0.7 eV under the highest, and with nitrogen can put it further. Its conduction edge passes over up to as many empty levels that are spread over fewer than ten atoms.", "run_times": ["r²SCAN and HSE06 on the channel's crystal (4 atoms): 11 s on 16 vCPUs (Intel Xeon).", "melt, quench and vibrations of the glass with PET-MAD, 6 runs (110 atoms): 2,205 to 3,128 s each on 4 vCPUs (AMD EPYC).", "r²SCAN relaxation of the glass in the DFT code, 6 runs (110 atoms): 104 to 653 s each on 16 vCPUs (AMD EPYC, Intel Xeon).", "levels of the glass in the DFT code, once with HSE06 and twice with dielectric-dependent PBE0, 6 runs (110 atoms): 317 to 787 s each on 16 vCPUs (AMD EPYC, Intel Xeon).", "melt and quench of the insulator on the channel with PET-MAD, 10 runs (292 atoms): 1,120 to 2,130 s each on 16 vCPUs (AMD EPYC, Intel Xeon).", "r²SCAN relaxation of the stack in the DFT code, 10 runs (382 atoms): 392 to 1,082 s each on 16 vCPUs (AMD EPYC, Intel Xeon)."]}